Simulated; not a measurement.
{"formula": "SrNb8O14", "space_group": "Pbam", "property": "vacancy", "of": {"defect": "Nb vacancy", "site": ["Nb", "8i", 0.1253, 0.5767, 0.2313], "charge": 0}, "method": {"name": "r²SCAN supercell, relaxed in a fixed cell", "program": "dft", "known_error": "In 25 pure metals the vacancy's energy was 0.3 eV from the measured one on average and up to 1.1 eV off, and five vacancies other than O's in compounds with a gap were 0.2 to 1.1 eV too low; no alloy or metallic compound was checked, and of magnetic compounds only two oxides, whose O vacancies were 0.3 and 0.9 eV too high."}, "notes": ["It is in a supercell of 92 atoms that repeats every 11.0 Å.", "In the compound the chemical potential of Nb is at most its element's, and wherever it is lower, the vacancy costs less by as much.", "Only the neutral defect was calculated, though in a crystal with a gap a charged one may cost less.", "An element's sites are numbered in the order in which the structure lists them."], "caution": "The crystal's structure or ground state is in some doubt; see the notes after the results.", "structure": {"cell": {"a": 9.255, "b": 10.281, "c": 5.949}, "sites": [["Sr", "2a", 0, 0, 0], ["Nb", "4g", 0.1195, 0.335, 0], ["Nb", "4h", 0.117, 0.8371, 0.5], ["Nb", "8i", 0.1253, 0.5767, 0.2313], ["O", "2b", 0, 0, 0.5], ["O", "2d", 0, 0.5, 0.5], ["O", "4g", 0.2365, 0.1514, 0], ["O", "4h", 0.233, 0.6802, 0.5], ["O", "8i", 0.0057, 0.7537, 0.2466], ["O", "8i", 0.2393, 0.9136, 0.2468]], "relaxed_in": "r²SCAN", "starting_structure": "a measured one from the Crystallography Open Database"}, "values": {"formation_energy_with_its_atom_put_in_its_element_eV": 3.7, "the_same_with_no_atom_moved_eV": 6.2, "element_as": "bcc Nb (space group Im-3m)", "change_of_net_moment_muB": 1.0}, "ground_state": {"method": "r²SCAN", "program": "dft", "energy_above_hull_meV_per_atom": 0, "magnetic_order": "none"}, "notes_on_the_results": {"notes": ["Of the sites that DFT relaxed, the cheapest is Nb3.", "Relaxing moves the nearest atoms: 5 O by 0.03 to 0.14 Å outwards.", "The crystal's gap in r²SCAN is 0.41 eV, and the vacancy leaves 1.0 electrons in it, about 0.2 eV above the valence band.", "A learned potential (PET-OMat) gave DFT its first guesses, and found no other low minimum by pushing the atoms around this vacancy. 19 further starting structures for DFT, on two of the sites, had a new bond or two between the vacancy's anions, or one anion moved into the empty site. Those gave no clearly lower form. Also relaxed: Nb1 from a starting structure with an anion in the empty site, 0.41 eV higher (its largest move is O's 2.30 Å, its shortest new contact is Nb–O at 2.15 Å and its highest filled level lies about 0.5 eV above the valence band); Nb1 from its first guess, 0.69 eV higher (its largest move is Sr's 0.46 Å); Nb1 from a starting structure with an anion in the empty site, 0.70 eV higher (its largest move is O's 2.22 Å, its shortest new contact is Nb–O at 2.13 Å and its highest filled level lies about 0.5 eV above the valence band); Nb3 from a starting structure with an anion in the empty site, 0.74 eV higher; Nb3 from a starting structure with an anion in the empty site, 0.82 eV higher; Nb3 from a starting structure with an anion in the empty site, 1.39 eV higher. A further site was relaxed only with that potential, which puts Nb2 higher, though it can misrank them.", "The remaining notes are on the crystal's structure and ground state.", "In r²SCAN, a gap as narrow as this crystal's is often half the real one, or less."]}, "run_times": {"this_property": ["The learned potential PET-OMat, relaxations of a supercell with a vacancy (91 atoms, 3 defect positions): 76 s on 16 vCPUs (Intel Xeon).", "r²SCAN relaxation in a fixed cell, 6 runs (2×2×2 k-mesh): from 48 s (91 atoms, 8 steps) to 3.2 min (91 atoms, spin-polarised, 8 steps) on 16 vCPUs, summing to 10 min.", "r²SCAN relaxation in a fixed cell (91 atoms, 2×2×2 k-mesh, 9 steps): 5 s on one H100 GPU.", "r²SCAN single point, 5 runs (91 atoms, 2×2×2 k-mesh, spin-polarised): 43 to 98 s each on 16 vCPUs, summing to 6.1 min.", "r²SCAN single point, 3 runs: from 16 s (46 atoms, 16 k-points) to 1.9 min (91 atoms, 2×2×2 k-mesh, spin-polarised) on 4 vCPUs, summing to 3.9 min.", "r²SCAN single point, 2 runs (91 atoms, spin-polarised): 4 s (2×2×2 k-mesh) and 9 s (32 k-points) on one H100 GPU.", "r²SCAN relaxation in a fixed cell, 33 runs (91 atoms, 2×2×2 k-mesh): from 59 s (12 steps) to 3.5 min (spin-polarised, 8 steps) on 16 vCPUs, summing to 62 min.", "r²SCAN single point, 38 runs (91 atoms, 2×2×2 k-mesh, spin-polarised): 46 s to 5.8 min each on 16 vCPUs, summing to 59 min.", "Together these used 37 vCPU-hours and 18 s of an H100.", "Its runs, timed or not, include those on the perfect crystal, but not any shared ones behind its element's energy."]}}